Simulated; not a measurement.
{"formula": "YP", "space_group": "Fm-3m", "property": "core-level shift in X-ray photoemission", "of": {"line": "Y 3d", "reference": "yttrium, in space group 194"}, "method": {"name": "r²SCAN without spin–orbit coupling, with a core electron taken out of one atom in a supercell of 32 atoms, and the valence electrons relaxed (ΔSCF). Our own script subtracts the reference crystal's result", "program": "VASP 6.6.1", "known_error": "In our tests on 43 lines of metals it missed the measured shifts by 0.3 eV on average, and Pd's and Pt's in intermetallics were about 0.6 too high."}, "notes": ["A positive shift is a higher binding energy than the reference's. The initial-state part is from the level's depth in the ground state, and the screening part is positive where the hole is screened less well than in the reference. Satellites, vibrations and surfaces are left out.", "The level's depth is from the crystal's own cell, and the screening part from two runs of the supercell with the same settings, with the hole and without. There the hole's atom is a species of its own, and the others may have softer PAW files.", "The reference was calculated at its measured structure."], "caution": "Some of these results are doubtful; see the notes after them.", "structure": {"cell": {"a": 5.683}, "sites": [["Y", "4a", 0, 0, 0], ["P", "4b", 0.5, 0.5, 0.5]], "relaxed_in": "r²SCAN", "starting_structure": "a measured one from the Crystallography Open Database"}, "values": {"binding_energy_from_the_fermi_level_eV": 156.11, "binding_energy_shift_eV": 0.31, "initial_state_part_eV": -0.48, "screening_part_eV": 0.79, "counted_from": "the Fermi level", "reference_counted_from": "the Fermi level"}, "ground_state": {"method": "r²SCAN", "program": "our DFT code", "energy_above_hull_meV_per_atom": 0, "magnetic_order": "none"}, "notes_on_the_results": {"notes": ["The crystal has too few states at the Fermi level to take the hole's electron, so the supercell is left charged, with no correction for that. The energies may be too low by 0.1 to 0.3 eV."]}, "run_times": {"this_property": ["VASP, r²SCAN ground state with its core levels, 2 runs (2 atoms): 21 s (17×17×17 k-mesh) and 54 s (3,888 k-points) on 16 vCPUs.", "VASP, r²SCAN ΔSCF core-level binding energy from a ground state and a core-hole run, 3 runs: from 4.4 min (32 atoms, 32 k-points) to 9.4 min (36 atoms, 3×3×3 k-mesh) on 16 vCPUs (AMD EPYC), summing to 20 min.", "Together these used 5.8 vCPU-hours.", "Its runs, timed or not, include those on its reference."]}}